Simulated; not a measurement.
{"step": "HCOOH* → HCO* + OH*", "covered_by": "I*, 6 in the cell, or 5.4 a nm²", "face": "Mo(321)", "about": "Part of a network of reactions for the thermal atomic layer deposition of Mo on itself. The slab was cut from the crystal at rev-vdW-DF2's lattice (a = 3.149 Å), and is 8.2 Å thick, with its lowest 45% of atoms held. It has narrow (110) terraces, between close-packed steps. In rev-vdW-DF2's tests of this slab with Cl, CO and an adatom, a finer k-mesh than the energies' moved an energy of adsorption by up to 0.02 eV (0.9%), a wider cell (where the site was the same) by 0.010 eV (0.5%), and more held layers by 0.007 eV (0.4%), where the percentages are of those energies' mean size.", "method": "Plane-wave PAW DFT in our DFT code. rev-vdW-DF2 made the structures and vibrations, from starts that learned potentials proposed, and r²SCAN+rVV10, optB88-vdW and RPBE are single points on those structures. optB88-vdW is close kin to rev-vdW-DF2, so their agreement shows little. RPBE has no dispersion, so it binds large fragments too weakly, to the slab and to each other. A star marks what is adsorbed. Energies are electronic, with no zero-point energy unless they say so. PET-MAD ran with D3 dispersion. The slab is Mo66, with its lowest 30 atoms held, in a cell of 1.11 nm² by 25 Å, with a dipole correction. Its k-mesh is 2×2 shifted for structures and 3×3 for energies, which are extrapolated from a Gaussian smearing of 0.2 eV. Each energy had a search for lower electronic states. rev-vdW-DF2's also tested for a magnet, and the other methods have spin only where it found one. In a bond or a structure the slab's atoms are marked (s) and the layer's (l), and z is from the slab's highest atom under the layer alone. Atoms count as bonded within 1.22 times the sum of their covalent radii plus 0.1 Å, and hollows of different stacking aren't told apart. Wavenumbers are with the slab held still, so by the reduced mass the stretch of a bond to one of its atoms is too low, by up to about half where that atom is much the lighter. The layer is held still too, so the stretch of a heavy atom's bond to one of its light atoms can be several times too low. The layer's copies are spectators, and whatever the equation names is added to them. Every structure has that same count, which stay whole on the slab but are arranged anew, and its energy is taken against the layer alone, as its own search arranged it, which needn't be the lowest way. What is added can squeeze the spectators into the rest of a small cell, which can cost more than on a wide face at this coverage. Only a metal atom that is added, bare or in a complex, may bond to spectators, and not if one of its ligands is their like. Any other bond to one counts as another species, and so as another step. Whether such a layer would form, or last at a process's temperature, isn't tested here. Each reactant and product is at its lowest found, in a cell of its own with the whole layer.", "the_layer_alone_in_rev-vdW-DF2": {"copies_by_their_bonds": {"I to 3 Mo": 3, "I to 2 Mo": 3}}, "search": "The learned potential PET-MAD began 18 scans and 40 guesses with the bonds half made, tried tops in 64 further arrangements of the spectators, and refined the lowest. DFT tried 3 of its lowest paths, and a lower one may exist. Moves between sites, of the spectators too, are taken to be faster than the step.", "known_errors": ["Against 15 barriers of small molecules on Ru, Rh, Ir and NiAl, derived from measurements (three are those of functionals that match molecular beams, one of them RPBE), the mean absolute error was 0.41 eV (46% of the mean size) in rev-vdW-DF2, 0.50 (55%) in r²SCAN+rVV10, 0.35 (39%) in optB88-vdW and 0.16 (18%) in RPBE. On average rev-vdW-DF2 put the 7 from the gas 0.56 eV (77%) too low, the 5 splittings on the surface 0.29 eV (31%) too low and the 3 recombinations 0.28 eV (22%) too high. In rev-vdW-DF2, 29 differences between them of over 0.2 eV (0.87 on average) were 58% off, and 86% had the right sign. So rev-vdW-DF2 missed our pass mark (0.2 eV and 25%, with differences under 50% off and 85% right in sign). RPBE met it. Trends between faces are barely tested. No measured case had a halogen, a precursor or a large ligand, or was on Mo or a silicide.", "That check is of clean faces. Among spectators only two values were checked, water's binding among O on Ru and CO's barrier to burning among O on Rh (with 0.44 of a layer, against the measured 0.5), and the mean absolute error was 0.18 eV (20% of the mean size) in rev-vdW-DF2, 0.33 (37%) in r²SCAN+rVV10, 0.18 (21%) in optB88-vdW and 0.27 (30%) in RPBE. These are too few for a pass.", "A lower arrangement may exist. A fragment that is no step's reactant has seldom had such a start.", "Of 161 random states and tops on covered faces, a search twice as long from another seed found one lower by over 0.1 eV for 29 (18%), by 1.12 eV at most, and only a higher one for 25. It found one for 1 of the 2 that had none.", "In 14 random cases with no spin in the narrower cells, VASP's r²SCAN+rVV10 gave the saddles' heights over their two ends within 0.008 eV of this program's on average (1.0% of their mean size), and 0.04 eV at worst."], "outcome": "The top is a saddle that was converged on DFT's forces, with a negative curvature along its mode. DFT relaxations from its two sides gave the structures before and after it. Those could stop at 0.05 eV/Å, so either may be a shelf and no true minimum.", "top_above_the_reactants_eV": {"covered": {"rev-vdW-DF2": 0.38, "r²SCAN+rVV10": 0.39, "optB88-vdW": 0.35, "RPBE": 0.49, "range": "0.14 eV, 35% of their mean size (0.04 eV without RPBE)"}, "clean": {"rev-vdW-DF2": 0.24, "r²SCAN+rVV10": 0.25, "optB88-vdW": 0.22, "RPBE": 0.52}}, "top_above_the_free_molecule_eV": {"covered": {"rev-vdW-DF2": -0.15, "r²SCAN+rVV10": -0.41, "optB88-vdW": -0.15, "RPBE": 1.25, "range": "1.66 eV, 339% of their mean size (0.26 eV without RPBE)", "signs": "differ, but only by RPBE's"}, "clean": {"rev-vdW-DF2": -1.52, "r²SCAN+rVV10": -1.8, "optB88-vdW": -1.54, "RPBE": -0.54}}, "top_above_the_products_eV": {"covered": {"rev-vdW-DF2": 1.91, "r²SCAN+rVV10": 1.98, "optB88-vdW": 1.89, "RPBE": 2.03, "range": "0.14 eV, 7% of their mean size (0.09 eV without RPBE)"}, "clean": {"rev-vdW-DF2": 2.06, "r²SCAN+rVV10": 2.23, "optB88-vdW": 2.06, "RPBE": 2.16}}, "reaction_energy_eV": {"covered": {"rev-vdW-DF2": -1.54, "r²SCAN+rVV10": -1.58, "optB88-vdW": -1.54, "RPBE": -1.53, "range": "0.05 eV, 3% of their mean size (0.04 eV without RPBE)", "signs": "agree"}, "clean": {"rev-vdW-DF2": -1.83, "r²SCAN+rVV10": -1.98, "optB88-vdW": -1.85, "RPBE": -1.63}}, "rise_of_the_top_from_the_clean_face_eV": {"rev-vdW-DF2": 1.38, "r²SCAN+rVV10": 1.39, "optB88-vdW": 1.4, "RPBE": 1.8, "range": "0.42 eV, 28% of their mean size (0.02 eV without RPBE)", "signs": "agree"}, "rates": {"about": "By transition-state theory, at kT/h over the highest in free energy of the top and the two sides, with no tunnelling, diffusion or count of equivalent paths. Where two fragments meet, a constant is per site, and is to be multiplied by both coverages. The adsorbate's atoms vibrate harmonically on a rigid slab, with imaginary modes and those under 50 cm⁻¹ raised to that, which understates the entropy of what is loosely bound. They leave out the layer's own vibrations and the entropy of its arrangements.", "°C": [200, 300, 400], "forward": {"rev-vdW-DF2_zero_point_change_to_the_top_eV": -0.04, "rev-vdW-DF2_prefactor_over_the_top_at_300_°C_per_s": "7.5e+12", "log10_rate_constant_per_s": {"rev-vdW-DF2": [9.2, 9.9, 10.4], "r²SCAN+rVV10": [9.0, 9.7, 10.2], "optB88-vdW": [9.5, 10.1, 10.6], "RPBE": [8.0, 8.9, 9.5], "range": [1.5, 1.2, 1.1], "range_without_RPBE": [0.5, 0.4, 0.4]}}, "backward": {"rev-vdW-DF2_zero_point_change_to_the_top_eV": -0.01, "rev-vdW-DF2_prefactor_over_the_top_at_300_°C_per_s": "8.9e+12", "log10_rate_constant_per_s": {"rev-vdW-DF2": [-7.3, -3.8, -1.3], "r²SCAN+rVV10": [-8.0, -4.3, -1.7], "optB88-vdW": [-7.1, -3.6, -1.1], "RPBE": [-8.5, -4.8, -2.1], "range": [1.4, 1.2, 1.0], "range_without_RPBE": [0.9, 0.7, 0.6]}}, "from_the_gas": {"about": "Of an ideal gas that is trapped at every collision, and then either leaves or takes this step, on 15 sites a nm². It assumes a free way to where the path begins, which may be a ready hole in the layer, so the real chance may be orders of magnitude lower.", "collisions_per_site_and_s_at_10_Pa": [12000.0, 11000.0, 10000.0], "log10_chance_per_collision_if_the_way_in_is_free": {"rev-vdW-DF2": [-3.2, -3.4, -3.6], "r²SCAN+rVV10": [-0.5, -1.1, -1.6], "optB88-vdW": [-3.2, -3.4, -3.6], "RPBE": [-18.1, -15.8, -14.1], "range": [17.6, 14.7, 12.5], "range_without_RPBE": [2.7, 2.3, 2.0]}}}, "in_rev-vdW-DF2": {"apart": {"HCOOH*": "O to 3 Mo; C to 3 Mo; O to 1 Mo", "HCO*": "C to 3 Mo; O to 2 Mo", "OH*": "O to 2 Mo"}, "along_the_path": {"before": {"eV_against_the_top_on_the_structures_mesh": -0.18, "parting_C2–O4_Å": 1.49, "bonded": "O to 3 Mo; C to 1 Mo; O to 1 Mo"}, "top": {"eV_against_the_top_on_the_structures_mesh": 0.0, "parting_C2–O4_Å": 1.75, "bonded": "O to 3 Mo; C to 1 Mo; O to 2 Mo"}, "after": {"eV_against_the_top_on_the_structures_mesh": -1.65, "parting_C2–O4_Å": 2.72, "bonded": "O to 3 Mo; C to 3 Mo; O to 2 Mo"}}, "at_the_top": {"bonds_to_the_slab_Å": {"O1–Mo(s)": [2.21, 2.22, 2.27], "C2–Mo(s)": [2.17], "O4–Mo(s)": [2.16, 2.4]}, "own_bonds_Å": {"O1–C2": 1.37, "C2–H3": 1.1, "C2–O4": 1.75, "O4–H5": 0.98}, "bader_charge_e": -1.16, "bader_charges_e": {"O1": -1.19, "C2": 0.44, "H3": 0.06, "O4": -1.04, "H5": 0.56}, "work_function_eV": {"the_layer_alone": 4.39, "with_it": 4.28}, "wavenumbers_cm-1": "385i 186 226 262 310 351 467 475 547 911 964 1011 1218 2923 3464", "to_the_nearest_spectators_Å": ["H5–I(l) 2.74", "H3–I(l) 3.18", "O4–I(l) 3.51"], "structure_Å": "O1 0.00 0.00 0.26; C2 -0.05 -1.20 0.92; H3 0.50 -1.17 1.87; O4 -1.70 -1.23 1.49; H5 -1.75 -1.73 2.33; Mo(s) -1.06 -0.51 -1.63; Mo(s) -0.03 2.01 -0.80; Mo(s) 1.95 0.00 -0.77; Mo(s) -0.94 -2.95 0.00; Mo(s) -3.24 -1.26 -0.02; I(l) -0.76 -4.28 2.47; I(l) 2.97 0.82 2.12; I(l) -2.87 2.07 1.27"}}, "notes": ["In RPBE the reactant lies above the free molecule at this structure, so barriers and rates from that state mean little there."], "doubts": ["The barrier to getting through the layer from the gas has no estimate here, and may be what limits this step."], "run_times": ["a search for a fragment's layers with the learned potential PET-MAD (78 atoms): 1,413 s on 16 vCPUs (AMD EPYC).", "anneals by molecular dynamics, and relaxations with a learned potential, and not DFT (72 atoms): 88 s on one shared H100.", "relaxations with a learned potential, and not DFT (72 atoms): 1 s on one shared H100.", "rev-vdW-DF2 relaxation of a slab in our DFT code, 5 runs (72 atoms): 96 to 249 s each on 16 vCPUs (AMD EPYC, Intel Xeon).", "rev-vdW-DF2 single point on a slab in our DFT code, with a search for lower electronic states, 3 runs (72 to 77 atoms): 29 to 909 s each on 16 vCPUs (AMD EPYC, Intel Xeon).", "a search for a fragment's poses with the learned potential PET-MAD (71 atoms): 361 s on 16 vCPUs (Intel Xeon).", "a search for a step's saddles with the learned potential PET-MAD, 2 runs (71 to 77 atoms): 529 to 668 s each on 16 vCPUs (AMD EPYC, Intel Xeon).", "a search for a fragment's poses among spectators with the learned potential PET-MAD (77 atoms): 378 s on 16 vCPUs (AMD EPYC).", "rev-vdW-DF2 search for a saddle and its ends in our DFT code, with the learned potential PET-MAD choosing the steps (77 atoms): 1,063 s on 16 vCPUs (AMD EPYC).", "r²SCAN+rVV10 single point on a slab in our DFT code, with a search for lower electronic states, 2 runs (72 to 77 atoms): 164 to 238 s each on 16 vCPUs (AMD EPYC).", "optB88-vdW single point on a slab in our DFT code, with a search for lower electronic states, 2 runs (72 to 77 atoms): 90 to 134 s each on 16 vCPUs (AMD EPYC, Intel Xeon).", "RPBE single point on a slab in our DFT code, with a search for lower electronic states, 2 runs (72 to 77 atoms): 70 to 73 s each on 16 vCPUs (AMD EPYC, Intel Xeon).", "rev-vdW-DF2 force constants of an adsorbate by finite differences in our DFT code (77 atoms): 1,070 s on 16 vCPUs (Intel Xeon)."]}